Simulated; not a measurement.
{"formula": "BaY2O4", "space_group": "Cmcm", "property": "Seebeck coefficient against doping and temperature", "of": {"carriers": "electrons"}, "method": {"name": "Boltzmann equation at a constant relaxation time, on r²SCAN's bands with spin–orbit coupling", "program": "The DFT code and BoltzTraP2 26.3.1", "known_error": "In our only tests with gaps over 1 eV in r²SCAN, on three oxides and TiCoSb, whose gaps reach 2.2 eV, it fell short of all 14 measured coefficients, typically by a third. Our checks add no k-points between the lines that a note describes, so a value can occasionally be off by several times what they show, above all where many bands cross near an edge, as in a supercell."}, "notes": ["Each mass is that of one parabolic band with as many electrons and the same conductivity or Seebeck coefficient.", "The values without an axis are for grains of all orientations side by side.", "While one sign of carrier conducts, the coefficient depends on how the relaxation time changes with energy, and not on its length. The second set of values has scattering in proportion to the density of states, which in doped crystals missed measurements by more, nearly always falling short, and sometimes had the wrong sign.", "The highest power factor is sought among the dopings of 10¹⁷ to 10²¹ per cm³ that give the coefficient the carriers' own sign, and leave the Fermi level within 0.5 eV of the gap.", "Doping only moves the Fermi level in the static crystal's bands, which is crude at 10²¹ per cm³. Phonon drag and polarons are left out, and whether the crystal can be so doped or so heated isn't calculated.", "The remaining notes are on the crystal's structure and ground state.", "The gap in r²SCAN is typically 20 to 30% too narrow, by our tests."], "caution": "Some of these results are doubtful; see the notes after them.", "structure": {"cell": {"a": 3.429, "b": 11.31, "c": 11.411}, "sites": [["Ba", "4c", 0, 0.1124, 0.25], ["Y", "8f", 0, 0.3656, 0.0708], ["O", "4a", 0, 0, 0], ["O", "4c", 0, 0.44, 0.25], ["O", "8f", 0, 0.261, 0.6022]], "relaxed_in": "r²SCAN", "starting_structure": "a calculated one from the Alexandria database"}, "values": {"net_doping_per_cm3": [1e+18, 1e+19, 1e+20, 1e+21], "seebeck_coefficient_microvolt_per_K": {"300 K": [-441, -248, -89, null], "600 K": [-532, -335, -153, -41], "900 K": [-585, -387, -198, -61]}, "seebeck_coefficient_with_scattering_by_density_of_states_microvolt_per_K": {"300 K": [-396, -206, -61, null], "600 K": [-485, -289, -114, -18], "900 K": [-536, -339, -154, -28]}, "seebeck_coefficient_by_axis_microvolt_per_K": {"a": {"300 K": [-441, -248, -89, null], "600 K": [-532, -335, -154, -44], "900 K": [-586, -388, -200, -65]}, "b": {"300 K": [-441, -247, -88, null], "600 K": [-531, -334, -153, -42], "900 K": [-584, -387, -198, -62]}, "c": {"300 K": [-441, -247, -89, null], "600 K": [-532, -335, -153, -31], "900 K": [-583, -385, -195, -43]}}, "conductivity_over_relaxation_time_1e18_per_ohm_m_s": {"300 K": [0.046, 0.45, 4.5, null], "600 K": [0.045, 0.45, 4.4, 38], "900 K": [0.044, 0.44, 4.3, 38]}, "conductivity_over_relaxation_time_by_axis_1e18_per_ohm_m_s": {"a": {"300 K": [0.07, 0.7, 6.8, null], "600 K": [0.069, 0.68, 6.8, 61], "900 K": [0.067, 0.67, 6.7, 61]}, "b": {"300 K": [0.042, 0.42, 4.1, null], "600 K": [0.041, 0.41, 4.0, 35], "900 K": [0.04, 0.4, 3.9, 35]}, "c": {"300 K": [0.025, 0.25, 2.4, null], "600 K": [0.024, 0.24, 2.4, 19], "900 K": [0.024, 0.24, 2.4, 18]}}, "fermi_level_above_the_conduction_band_bottom_eV": {"300 K": [-0.07, 0.0, 0.11, null], "600 K": [-0.19, -0.07, 0.09, 0.5], "900 K": [-0.33, -0.15, 0.06, 0.49]}, "conductivity_mass_in_electron_masses": {"300 K": [0.62, 0.62, 0.63, null], "600 K": [0.63, 0.63, 0.64, 0.73], "900 K": [0.64, 0.64, 0.65, 0.74]}, "seebeck_mass_in_electron_masses": {"300 K": [0.67, 0.67, 0.67, null], "600 K": [0.67, 0.67, 0.68, 0.69], "900 K": [0.68, 0.68, 0.68, 0.69]}, "highest_power_factor_over_relaxation_time_1e10_W_per_m_K2_s": {"300 K": 3.7, "600 K": 10, "900 K": 19}, "doping_at_that_power_factor_per_cm3": {"300 K": 5e+19, "600 K": 1e+20, "900 K": 2e+20}, "seebeck_coefficient_at_that_power_factor_microvolt_per_K": {"300 K": -128, "600 K": -130, "900 K": -138}, "gap_of_these_bands_eV": 3.42}, "ground_state": {"method": "r²SCAN", "program": "dft", "energy_above_hull_meV_per_atom": 44, "magnetic_order": "none"}, "notes_on_the_results": {"notes": ["The bands have a gap of 3.42 eV, against a gap of 3.43 eV without spin–orbit coupling.", "Within 0.3 eV of their bottom, the conduction bands have minima at the zone-boundary point k = (0, 1, 0) (one valley). Here k is in the reciprocal axes of the conventional cell. Valleys with a barrier of under 15 meV between them count as one. Where two bands cross, the interpolation can make the crossing look like a valley.", "The sums count the calculated bands' states within 1.2 eV of the band edges, with BoltzTraP2's limit on the Fermi function's argument (fd._FD_XMAX) set to 60. For the second set, our script finds the mean squared velocity at each energy in bins of 0.005 meV, on up to eight randomly shifted k-meshes.", "BoltzTraP2 interpolated the bands from 873 k-points that symmetry leaves distinct, and misses further points near the edges by about 1 meV. The crystal's lattice planes lie up to 11.4 Å apart, so each k-point near a band edge was put on a line of 16 across the zone, at right angles to those planes. As a check, the sums were repeated with lines of half as many, and with a Fourier series that is smoother from one line to the next, each time with other random shifts. That changes the given tables of Seebeck coefficients and conductivities by 4% or less, with a coefficient's size taken as at least 86 μV/K and at most 500.", "A null Seebeck coefficient at one doping is where the Fermi level would lie over 0.5 eV beyond the gap, which wasn't calculated.", "The remaining notes are on the crystal's structure and ground state.", "The crystal lies 44 meV per atom above another structure of this formula, one from the Materials Project in space group Pnma."]}, "run_times": {"this_property": ["r²SCAN+SOC single point with band energies, 3 runs (14 atoms, 48 k-points): from 19 s (bands at 34 k-points) to 29 s (bands at 50 k-points) on 16 vCPUs, summing to 71 s.", "r²SCAN+SOC single point with band energies, 3 runs (14 atoms, 48 k-points): from 45 s (bands at 229 k-points) to 1.8 min (bands at 228 k-points) on 16 vCPUs (Intel Xeon), summing to 4.2 min.", "BoltzTraP2, band interpolation and Boltzmann transport, 3 runs (14 atoms, 14 bands): from 18 s (477 irreducible k-points) to 36 s (873 irreducible k-points) on 4 vCPUs (AMD EPYC), summing to 80 s.", "BoltzTraP2, band interpolation and search for valleys (14 atoms, 14 bands, 193 irreducible k-points): 3 s on 4 vCPUs (AMD EPYC).", "Together these used 92 vCPU-minutes."]}}